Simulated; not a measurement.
{"formula": "Zr2Pt2AlSb", "space_group": "I-42d", "property": "spin–orbit splittings at the band edges", "method": {"name": "r²SCAN with spin–orbit coupling", "program": "dft", "known_error": "In our tests on 11 semiconductors with no atom heavier than tellurium, r²SCAN's split-off energies were typically 5% under the measured ones (in Carrier and Wei, arXiv:cond-mat/0403409), while its gaps are usually too narrow, and its spin splittings have had only one test against measurement (Sakano et al., arXiv:1205.3005)."}, "notes": ["The bands, and so the gap, were made self-consistent with spin–orbit coupling, with no atom moved.", "Coordinates of k are in the reciprocal axes of the conventional cell.", "The remaining notes are on the crystal's structure and ground state.", "In an intermetallic compound, boride, carbide or silicide of a transition metal, the gap in r²SCAN can be too wide as well as too narrow.", "With spin–orbit coupling a gap in r²SCAN is usually too narrow, so it needn't be nearer the real one than the gap without."], "caution": "Some of these results are doubtful; see the notes after them.", "structure": {"cell": {"a": 6.3, "c": 12.602}, "sites": [["Zr", "8c", 0, 0, 0.2459], ["Pt", "8d", 0.2382, 0.25, 0.125], ["Al", "4a", 0, 0, 0], ["Sb", "4b", 0, 0, 0.5]], "relaxed_in": "r²SCAN", "starting_structure": "a calculated one from the Open Quantum Materials Database"}, "values": {"r²SCAN_gap_without_the_coupling_eV": 1.23, "r²SCAN_gap_with_the_coupling_eV": 1.11, "valence_top_at": "near k = (0.03, 0.03, 0)", "conduction_bottom_at": "near k = (0.03, 0.03, 0)", "valence_spin_splitting_meV": 15, "conduction_spin_splitting_meV": 23, "conduction_spin_splitting_coefficient_α_eV_Å": 0.29}, "ground_state": {"method": "r²SCAN", "program": "dft", "energy_above_hull_meV_per_atom": 0, "magnetic_order": "none"}, "notes_on_the_results": {"notes": ["Without the coupling, the valence edge at Γ has three levels within 44 meV. With it, the second pair of levels there lies 1.6 meV lower than the first, and the third 263 meV lower. The closest fit to one threefold level has a split-off energy of 260 meV. That doesn't count as a value, since without the coupling another level lies only 276 meV beyond them, and may be among those pairs.", "Without the coupling, the conduction edge isn't a threefold level that lies clear of the other bands, so it gets no split-off energy.", "Spins at the valence edge: the band's two branches lie 15 meV apart. The edge lies 0.059 Å⁻¹ from Γ, where time reversal makes them meet, and 4.9 meV higher than the band there. At Γ the level is fourfold, or nearly, so no one linear coefficient describes it. In the directions that were tried, a step of 0.004 Å⁻¹ parts the two levels nearest the gap as an α of up to 0.23 eV Å would, which doesn't count.", "Spins at the conduction edge: the band's two branches lie 23 meV apart. The edge lies 0.039 Å⁻¹ from Γ, where time reversal makes them meet, and 4.5 meV lower than the band there. Near Γ they part by 2αk, with a linear coefficient α of 0.29 eV Å across [0 0 1] and next to nothing along it. The spins turn the opposite way to k as k goes round the point, in Dresselhaus's pattern. Their component along any one axis makes up at most 50% of their squared length, with each direction of k weighted by its splitting squared. Rashba's pattern makes up 0% of the spins' squared length, with the same weights."]}, "run_times": {"this_property": ["r²SCAN+SOC single point with band energies (12 atoms, 36 k-points, with a search for the band edges over many further k-points): 38 s on 16 vCPUs (AMD EPYC)."]}}